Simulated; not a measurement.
{"formula": "Sc3Cu2Ga", "space_group": "P4/mmm", "property": "relaxed structure and formation energy", "method": {"name": "r²SCAN", "program": "dft", "known_error": "On alloys and other crystals with few anions or none in our tests, it missed measured formation enthalpies by 0.05 eV per atom and volumes by 1.5% on average. Its competing phases and elements may have used any of our builds. Put on one zero, their energies agreed within 0.13 meV per atom in nine of ten, but about one magnetic run in fifty ended in another state."}, "notes": ["A learned potential took the relaxation's first steps, and DFT finished it. No distortion of lower symmetry was looked for, except any that an order of spins or orbitals brings, so the crystal may be unstable against one.", "The hull is built from a list of measured and predicted phases of these elements, in the same method. Most of those were relaxed by a learned potential and then loosely by DFT, which in a few left the potential's cell as it was.", "In our tests the cohesive energies of 22 transition metals missed by 0.4 eV per atom on average, and a compound carries its elements' errors in proportion.", "The states at the Fermi level are averaged over about 0.1 eV.", "A label such as Sc1 counts that element's sites, in the structure's order.", "The formation energy is relative to hcp Sc (ferromagnetic in r²SCAN, unlike the real metal; the moments lower that metal by about 40 meV per Sc atom), fcc Cu and α-Ga."], "caution": "Some of these results are doubtful; see the notes after them.", "values": {"formation_energy_eV_per_atom": -0.409, "energy_above_hull_meV_per_atom": 13, "cohesive_energy_eV_per_atom": 4.19, "band_gap_eV": 0.0, "states_at_fermi_level_per_eV_per_atom": 0.62, "unenhanced_sommerfeld_coefficient_mJ_per_K2_per_mol_of_atoms": 1.47, "density_g_per_cm3": 5.23, "volume_Å3_per_atom": 17.54, "magnetic_order": "none", "dimensions_of_bonding": 3, "is_polar": false, "nearest_neighbours_Å": {"Sc–Cu": 2.79, "Sc–Ga": 2.89}, "neighbours": {"Sc1": "8 Cu at 2.83 Å and 6 Sc (2 at 3.20 and 4 at 3.27 Å)", "Sc2": "4 Cu at 2.79 Å, 4 Ga at 2.89 Å and 6 Sc (1 at 3.20, 4 at 3.27 and 1 at 3.47 Å)", "Cu": "8 Sc (4 at 2.79 and 4 at 2.83 Å), 5 Cu at 3.27 Å and 1 Ga at 3.29 Å", "Ga": "8 Sc at 2.89 Å, 4 Ga at 3.27 Å and 2 Cu at 3.29 Å"}, "lowest_mixture_of_other_formulas": [{"formula": "ScCu", "space_group": "Pm-3m", "share_of_atoms": 0.556, "formation_energy_eV_per_atom": -0.27, "structure_is_from": "the Materials Project"}, {"formula": "Sc3Ga2", "space_group": "I4/mcm", "share_of_atoms": 0.278, "formation_energy_eV_per_atom": -0.643, "structure_is_from": "the Materials Project"}, {"formula": "ScCuGa", "space_group": "Imm2", "share_of_atoms": 0.167, "formation_energy_eV_per_atom": -0.561, "structure_is_from": "Alexandria"}], "energy_above_that_mixture_meV_per_atom": 13}, "structure": {"cell": {"a": 3.267, "c": 9.859}, "sites": [["Sc", "1a", 0, 0, 0], ["Sc", "2g", 0, 0, 0.3241], ["Cu", "2h", 0.5, 0.5, 0.1659], ["Ga", "1d", 0.5, 0.5, 0.5]], "relaxed_in": "r²SCAN", "before_relaxation": {"source": "a calculated one from the Alexandria database", "space_group": "P4/mmm", "cell": {"a": 3.272, "c": 10.01}, "sites": [["Sc", "1a", 0, 0, 0], ["Sc", "2g", 0, 0, 0.3249], ["Cu", "2h", 0.5, 0.5, 0.1654], ["Ga", "1d", 0.5, 0.5, 0.5]]}}, "notes_on_the_results": {"notes": ["Another structure of this formula, one from Alexandria in space group P-3m1, lies 6 meV per atom below the crystal. That structure has a formation energy of −0.415 eV per atom and 17.6 Å³ per atom, and is listed with 12 atoms in its primitive cell. On its own mesh of k-points, that structure's gap is zero in r²SCAN.", "No lower state came from starting with parallel or opposed spins."]}, "run_times": {"relaxation_and_ground_state": ["The learned potential PET-MAD, first guess at the structure, which DFT may not use (6 atoms): 12 s on 4 vCPUs (AMD EPYC).", "r²SCAN single point, 12 runs: from 8 s (6 atoms, 288 k-points, light settings) to 22 s (12 atoms, 144 k-points, spin-polarised, light settings) on 4 vCPUs (AMD EPYC), summing to 2.7 min.", "r²SCAN relaxation (6 atoms, 384 k-points, 5 steps): 22 s on 4 vCPUs (AMD EPYC).", "r²SCAN relaxation (6 atoms, 864 k-points, 4 steps): 9 s on 16 vCPUs (AMD EPYC).", "r²SCAN single point with band energies (6 atoms, 432 k-points, bands at 205 k-points): 18 s on 4 vCPUs (AMD EPYC).", "Together these used 17 vCPU-minutes."]}}